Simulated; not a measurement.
{"title": "Dissociative adsorption, on bare amorphous InGaZnO₄: Zr(NMe₂)₄ dissociates at its bond to NMe₂", "sort": "dissociative adsorption", "process": "Steps of this sort occur in chemical vapour and atomic layer deposition. These molecules and this surface are one of many combinations that were calculated for comparison, and need not be a working process.", "equation": "Zr(NMe₂)₄ → Zr(NMe₂)₃* + NMe₂*", "notation": "A star marks what is bound to the surface. NMe₂ is dimethylamido.", "surface": "bare amorphous InGaZnO₄", "molecules": ["Zr(NMe₂)₄, tetrakis(dimethylamido)zirconium (TDMAZ)"], "series": [{"series": "on several surfaces: Zr(NMe₂)₄ dissociates at its bond to NMe₂", "what_changes": "the surface", "here": "bare amorphous InGaZnO₄"}, {"series": "on bare amorphous InGaZnO₄: M(NMe₂)₄ dissociates at its bond to NMe₂", "what_changes": "the central atom M", "here": "Zr"}, {"series": "on bare amorphous InGaZnO₄: ZrL₄ dissociates at its bond to L", "what_changes": "the ligand L", "here": "NMe₂"}, {"series": "on bare amorphous InGaZnO₄: a precursor of Zr dissociates at its bond to NMe₂", "what_changes": "the rest of the precursor", "here": "Zr(NMe₂)₄"}], "method": {"slab": "The slab was cut from a glass that the learned potential PET-MAD-S 1.6 quenched from the melt, and that r²SCAN+rVV10 relaxed to zero stress. Its lower part is held, and carries three split water molecules. That potential placed the water, and annealed the slab, and r²SCAN+rVV10 then chose among several forms. This is one patch of 1.2 nm² of one glass, whose sites differ from each other and from other patches'. For this record DFT relaxed all but the 49 held atoms of the slab's 93 (Ga₁₂In₁₂Zn₁₂H₆O₅₁), in a periodic cell of 10.83 by 10.76 Å at 88° (1.16 nm²) that is 30 Å high. Any DFT that went into making the slab beforehand, as for its lattice constants, was done in our DFT code, another plane-wave PAW code.", "dft": "Plane-wave PAW DFT in VASP 6.6.1, with a cutoff of 500 eV, the Γ point alone, Gaussian smearing of 0.01 eV and a dipole correction. Each gas is one molecule in a box, at the same cutoff. The PAW datasets are VASP's C_GW_new, Ga_d, H_GW, In_d, N_GW_new, O_GW_new, Zn_GW and Zr_sv_GW, whose projectors are applied in real space on slabs. Structures were converged on r²SCAN+rVV10's own forces, to 0.03 eV/Å unless a doubt says otherwise, by our optimiser, in which a learned potential only chooses the next point. Each energy is then a single point from a fresh start, with its total moment held at a whole number. Where a closed shell on a slab had orbitals that polarise easily, or a narrow gap, a start with opposed moments was tried too, and a triplet if that won, if the gap was narrow or, in r²SCAN+rVV10, if one atom had filled and empty levels close together. A molecule with a small gap was tried at other total moments. Other methods began from r²SCAN+rVV10's moments, and on a slab kept an open shell's total. The lowest state is given, and that search can miss a lower one. The values in HSE06-D3(BJ), rev-vdW-DF2 and RPBE are such single points on r²SCAN+rVV10's structures, and not those methods' own minima or saddles. RPBE has no dispersion term, so can put a state that dispersion binds, as it does a large adsorbed molecule, far too high. Short launches in RPBE start each run, seed its spins, and print the charges of r²SCAN+rVV10's orbitals, which they then hold still. Their energies and forces, of which VASP can warn, aren't used.", "search": "Paths were searched with the potential PET-MAD (PET-MAD-S 1.6, learned from r²SCAN without spin), with D3(BJ) added. From 16 choices of reacting atoms it relaxed 270 poses with the bonds half made, tried to climb from 37 of them to saddles, and drove the bonds from 20 other starts, and found 22 paths, repeats included. The choices were of these sorts: with the molecule's Zr brought to an O atom bonded to two Ga, and its N to a Zn atom bonded to three O; with the molecule's Zr brought to an O atom bonded to one Ga and one In, and its N to an In atom bonded to four O, across the bond between those; with the molecule's Zr brought to an O atom bonded to one Ga and one In, and its N to a Ga atom bonded to four O; with the molecule's Zr brought to an O atom bonded to two Ga, and its N to a Ga atom bonded to four O, across the bond between those; with the molecule's Zr brought to an O atom bonded to two Ga and one Zn, and its N to a Zn atom bonded to three O, across the bond between those; with the molecule's Zr brought to an O atom bonded to three Zn, and its N to a Zn atom bonded to three O, across the bond between those; with the molecule's Zr brought to an O atom bonded to one Ga and one In, and its N to a Ga atom bonded to four O, across the bond between those; with the molecule's Zr brought to an O atom bonded to one Ga, one In and one Zn, and its N to a Zn atom bonded to three O, across the bond between those. A second learned potential made 186 further searches for saddles and relaxed 200 poses of the adsorbed gas. The path that is given began as the second potential's proposal. 5 of the lowest paths were then tried in DFT. The record gives one that runs downhill from the gas if there is one, and otherwise the lowest, preferring those without side reactions. Each saddle has a negative curvature in DFT, and was followed down on both sides. A lower path, or another reaction altogether, may exist. Any barrier between the gas and the path's start wasn't searched for in DFT."}, "known_errors": ["This sort of step missed our check against measurements. Against 2 measured activation energies of water's and methanol's sticking on Si(001), with zero-point terms added, r²SCAN+rVV10 was off by 0.45 eV on average (123% of their mean size), and too low in each. On the same structures the error was 0.27 eV (74%) in HSE06-D3(BJ), 0.33 eV (92%) in rev-vdW-DF2, 0.15 eV (40%) in RPBE. An apparent activation energy of sticking is only a rough measure of the saddle's energy from the gas. No precursor was checked. These checks, and any counts of repeated searches, are from calculations in our DFT code, another code. On our DFT code's structures for 81 cases, VASP's barriers and energies differed from that code's by a mean 0.016 eV in r²SCAN+rVV10 (1.4% of their mean size), by 0.009 eV or less in HSE06-D3(BJ) and RPBE (under 1%), and by 0.031 eV in rev-vdW-DF2 (3%). In the 38 quickest of 64 cases that were repeated whole, r²SCAN+rVV10's values differed by a median 0.013 eV (1%). But three of those searches ended with another path or site, and had values up to fourfold, or 1.5 eV, apart.", "In 97 random steps of this kind, searched with one potential, a second search with twice the tries found a path more than 0.1 eV lower, or one with no barrier, in 16, where barriers averaged 0.9 eV. Three slower ones hadn't ended, and neither search can find a mechanism that wasn't among its routes.", "In our DFT code, a finer k-mesh moved barriers and reaction energies by under 0.01 eV on average (under 1%), and by 0.17 eV at most.", "Energies are electronic ones, extrapolated to no smearing, with no zero-point, thermal or entropy terms and no spin–orbit coupling. They hold for this slab and coverage, and the slab's size wasn't varied for this case."], "doubts": ["Some of these results are doubtful; see the notes after them."], "reacting_bonds": {"site_and_mechanism": "with the molecule's Zr brought to an O atom bonded to two Ga and one Zn, and its N to a Zn atom bonded to three O, across the bond between those", "bonds_to_form": ["Zr94–O69", "N96–Zn73"], "bonds_to_break": ["Zr94–N96"], "bonds_free_to_break_or_stay": ["O69–Zn73"]}, "outcome": "One saddle was found on the path.", "values": [{"quantity": "barrier", "definition": "The energy of the saddle less that of the adsorbed complex. The path itself starts 0.52 eV above the latter, and no barrier between those two was calculated.", "eV": null}, {"quantity": "saddle's energy from the gas", "definition": "The energy of the saddle less that of the reactants apart. It's negative where the saddle lies below the gas's level.", "eV": null}, {"quantity": "reverse barrier, with further reactions", "definition": "The energy of the saddle less that of the path's end. It isn't that of the equation as written, since other bonds have changed too (in the path's end, O66–Zr94 and Ga81–N123 formed, and Zr94–N123 parted).", "eV": null}, {"quantity": "largest rise", "definition": "Each method's own largest rise from one state to a later one, between the reactants and the products, among the states that it calculated. In r²SCAN+rVV10 it's from the adsorbed complex to the saddle.", "eV": null}, {"quantity": "adsorption energy", "definition": "The energy of the adsorbed complex less that of the reactants apart. It's negative where the gas binds, before it reacts. Places near the reacting sites were searched, and DFT also began from the lowest pose of a separate search over the whole face.", "eV": {"r²SCAN+rVV10": -4.49, "HSE06-D3(BJ)": -4.32, "rev-vdW-DF2": -3.71, "RPBE": -0.48}, "agreement": "The slab's 3 methods with dispersion agree on the sign, and span 0.78 eV, or 17% of r²SCAN+rVV10's value. RPBE, without dispersion, has the same sign as r²SCAN+rVV10."}, {"quantity": "reaction energy, with further reactions", "definition": "The energy of the path's end less that of the reactants apart. It's negative where the step releases energy. The product is the minimum in which this path ends, and may not be the lowest. It isn't that of the equation as written, since other bonds have changed too (in the path's end, O66–Zr94 and Ga81–N123 formed, and Zr94–N123 parted).", "eV": {"r²SCAN+rVV10": -3.34, "HSE06-D3(BJ)": -3.42, "rev-vdW-DF2": -2.97, "RPBE": -0.9}, "agreement": "The slab's 3 methods with dispersion agree on the sign, and span 0.45 eV, or 13% of r²SCAN+rVV10's value. RPBE, without dispersion, has the same sign as r²SCAN+rVV10."}, {"quantity": "reaction energy to the lowest product found", "definition": "The same equation's energy, to the lowest product of a separate search over sites and conformers, which a learned potential proposed and DFT relaxed. No path to that product was calculated. This case's series take this value. Its route or site, before it relaxed: with the molecule's Zr brought to an O atom bonded to one Ga and one In, and its N to an In atom bonded to four O, across the bond between those. In it In63 is bonded to O76, N105, O82 and N123; O82 is bonded to Ga84, Zr94 and In63; Zr94 is bonded to N114, O82, O68, O74, N96 and N123; N105 is bonded to C106, C104 and In63.", "eV": {"r²SCAN+rVV10": -4.55, "HSE06-D3(BJ)": -4.65, "rev-vdW-DF2": -3.97, "RPBE": -1.35}, "agreement": "The slab's 3 methods with dispersion agree on the sign, and span 0.68 eV, or 15% of r²SCAN+rVV10's value. RPBE, without dispersion, has the same sign as r²SCAN+rVV10."}], "notes": ["So the search was repeated from another seed. That gave a path whose saddles and end reach -4.33 eV, and whose last energy, with any further reactions, is -4.33 eV. It was less sound or not clearly better, so this record gives the first. The first's last energy is -3.34 eV.", "No rate is given, since the barrier or the vibrations that were calculated don't support one.", "HSE06-D3(BJ)'s exact exchange is on VASP's coarser grid (PRECFOCK = Fast). "], "states": {"about": "All of these are r²SCAN+rVV10's, unless a key names another method. An atom's number is its place in the cell, and a bonded neighbour is any atom within about 1.3 times the sum of the covalent radii, which at a saddle can be a mere contact. Energies count from the surface before the step, with any arriving gas far away. An imaginary wavenumber is from DFT's curvature along a direction that the optimiser's model gave, so its size is roughly a lower limit. A slab's gap and edges are those of the whole thin slab at its k-points, surface states and underside included, so they aren't the material's own. Where a molecule has no bound empty level, its LUMO is a state of its box. The dipole is the whole cell's, and is positive where its positive end is on top. Bader's charges are from VASP's smooth valence density, in basins that critic2 found, and in tests lay up to 0.23 e from those of our DFT code (about 6% of Si's, and 10% of H's). ", "in_order": [{"state": "the surface before the step", "is": "a minimum", "lengths_Å": {"O69–Zn73": 1.82}, "bonded_neighbours_Å": {"O69": "Zn73 1.82, Ga84 1.87, Ga81 1.90", "Zn73": "O69 1.82, O61 1.83, O80 2.07"}, "bader_charges_e": {"O69": -1.25, "Zn73": 1.25}, "gap_eV": {"r²SCAN+rVV10": 1.92, "HSE06-D3(BJ)": 2.99}, "band_edges_from_the_vacuum_eV": {"r²SCAN+rVV10": {"highest_filled": -7.24, "lowest_empty": -5.32}, "HSE06-D3(BJ)": {"highest_filled": -8.03, "lowest_empty": -5.04}}, "dipole_e_Å": -1.21}, {"state": "the arriving gas", "is": "a molecule of ZrC₈H₂₄N₄", "lengths_Å": {"Zr94–N96": 2.06}, "bonded_neighbours_Å": {"Zr94": "N114 2.06, N96 2.06, N123 2.06, N105 2.06", "N96": "C97 1.44, C95 1.45, Zr94 2.06"}, "bader_charges_e": {"Zr94": 2.34}, "homo_lumo_gap_eV": {"r²SCAN+rVV10": 4.11, "HSE06-D3(BJ)": 4.74}}, {"state": "the adsorbed complex", "is": "a minimum off the path, the lowest that was found with the gas whole, which may lie at another site", "energy_eV": -4.49, "lengths_Å": {"Zr94–N96": 2.45, "Zr94–O82": 2.05, "N96–In63": 2.2}, "bonded_neighbours_Å": {"In63": "O76 2.00, O68 2.08, O82 2.23, O72 2.34, N96 2.20", "O82": "Ga84 1.83, Zr94 2.05, In63 2.23", "Zr94": "O82 2.05, O74 2.29, N123 2.06, N114 2.29, N105 2.32, N96 2.45", "N96": "C95 1.47, C97 1.48, In63 2.20, Zr94 2.45"}, "bader_charges_e": {"In63": 1.82, "O82": -1.28, "Zr94": 2.54, "N96": -1.25, "sum over the atoms from the gas": 0.32}, "gap_eV": {"r²SCAN+rVV10": 1.26, "HSE06-D3(BJ)": 2.13}, "dipole_e_Å": -0.2, "other_bonds_since_the_reactants": "Zn62–N114, In63–N96, Ga70–N105, O74–Zr94 and O82–Zr94 formed"}, {"state": "the path's start", "is": "a minimum", "energy_eV": -3.97, "lengths_Å": {"Zr94–O69": 3.69, "N96–Zn73": 2.14, "Zr94–N96": 2.27, "O69–Zn73": 1.87}, "other_bonds_since_the_reactants": "Zn62–N114, O66–Zr94 and Ga81–N123 formed, and Zr94–N123 lengthened by over a fifth, and O66–Ga81 parted"}, {"state": "the saddle", "is": "a saddle", "lengths_Å": {"Zr94–O69": 2.1, "N96–Zn73": 1.84, "Zr94–N96": 3.51, "O69–Zn73": 3.25}, "angles_deg": {"N96–Zr94–O69": 65, "Zn73–O69–Zr94": 95, "Zr94–N96–Zn73": 93, "O69–Zn73–N96": 74}, "bonded_neighbours_Å": {"O69": "Ga84 1.91, Ga81 2.01, Zr94 2.10", "Zn73": "O61 1.76, N96 1.84", "Zr94": "O66 1.93, O69 2.10, N105 2.04, N114 2.28, N123 2.55", "N96": "C95 1.47, C97 1.47, Zn73 1.84"}, "bader_charges_e": {"O69": -1.31, "Zn73": 1.08, "Zr94": 2.46, "N96": -1.17, "sum over the atoms from the gas": 0.42}, "gap_eV": {"r²SCAN+rVV10": 1.44, "HSE06-D3(BJ)": 2.34}, "dipole_e_Å": -0.17, "other_bonds_since_the_reactants": "Zn62–N114, O66–Zr94 and Ga81–N123 formed, and O66–Ga81, Zn73–O80 and Zr94–N123 parted"}, {"state": "the path's end", "is": "a minimum", "energy_eV": -3.34, "lengths_Å": {"Zr94–O69": 2.07, "N96–Zn73": 1.8, "Zr94–N96": 4.79, "O69–Zn73": 3.97}, "bonded_neighbours_Å": {"O69": "Ga84 1.89, Ga81 2.04, Zr94 2.07", "Zn73": "O61 1.76, N96 1.80", "Zr94": "O66 1.94, O69 2.07, N105 2.02, N114 2.26, N123 2.51", "N96": "C97 1.45, C95 1.45, Zn73 1.80"}, "bader_charges_e": {"Zn73": 1.08, "Zr94": 2.46, "N96": -1.21, "sum over the atoms from the gas": 0.42}, "gap_eV": {"r²SCAN+rVV10": 0.94, "HSE06-D3(BJ)": 1.84}, "dipole_e_Å": -0.24, "other_bonds_since_the_reactants": "Zn62–N114, O66–Zr94 and Ga81–N123 formed, and O66–Ga81, Zn73–O80 and Zr94–N123 parted"}]}, "structures": {"about": "Positions in Å of the reacting groups and the atoms that hold them, with the vacuum along +z. The slab is periodic in its plane, so two bonded atoms may be printed a cell apart. The minima and saddles are r²SCAN+rVV10's.", "the path's start": "O61 13.37 8.73 15.75; Zn62 9.45 11.04 15.91; O66 7.22 9.16 17.23; O69 10.59 6.72 16.32; Zn73 11.56 8.32 16.22; O80 10.66 9.67 14.96; Ga81 8.72 6.60 16.21; Ga84 10.89 4.93 16.06; Zr94 8.75 9.15 18.41; C95 12.05 10.14 18.20; N96 11.00 9.11 18.13; C97 11.27 8.09 19.16; H98 12.14 10.57 19.22; H99 13.03 9.73 17.93; H100 11.82 10.97 17.52; H101 11.91 7.27 18.81; H102 10.34 7.61 19.51; H103 11.74 8.54 20.05; C104 8.98 9.70 21.40; N105 8.09 9.33 20.32; C106 6.70 9.29 20.73; H107 8.99 8.93 22.19; H108 10.01 9.82 21.04; H109 8.68 10.65 21.87; H110 6.05 9.09 19.88; H111 6.39 10.25 21.18; H112 6.53 8.51 21.48; C113 9.70 12.15 18.70; N114 8.85 11.29 17.86; C115 7.56 12.01 17.73; H116 10.50 11.59 19.19; H117 9.09 12.59 19.50; H118 10.17 12.97 18.14; H119 6.90 11.54 17.01; H120 7.05 12.05 18.71; H121 7.73 13.05 17.41; C122 8.92 5.70 18.84; N123 8.21 6.75 18.07; C124 6.76 6.51 18.28; H125 9.99 5.70 18.63; H126 8.77 5.87 19.92; H127 8.54 4.70 18.61; H128 6.16 7.22 17.71; H129 6.47 5.49 18.00; H130 6.52 6.63 19.35", "the saddle": "O61 13.71 8.95 15.83; Zn62 9.55 10.87 15.85; O66 7.52 9.00 17.20; O69 10.11 6.90 16.85; Zn73 13.07 8.16 17.27; O80 10.72 9.61 14.86; Ga81 8.33 6.41 16.03; Ga84 10.85 5.27 16.20; Zr94 9.12 8.31 18.05; C95 13.10 8.54 19.97; N96 12.46 7.71 18.94; C97 12.63 6.30 19.32; H98 12.54 8.46 20.91; H99 14.14 8.23 20.18; H100 13.11 9.59 19.68; H101 13.69 6.00 19.39; H102 12.13 5.62 18.63; H103 12.20 6.14 20.32; C104 9.60 7.57 21.03; N105 8.79 8.27 20.06; C106 7.58 8.80 20.64; H107 9.06 6.73 21.50; H108 10.50 7.17 20.56; H109 9.92 8.24 21.84; H110 6.96 9.29 19.88; H111 7.80 9.54 21.43; H112 6.97 8.00 21.11; C113 11.17 10.88 18.18; N114 9.82 10.47 17.80; C115 8.89 11.38 18.51; H116 11.92 10.28 17.65; H117 11.34 10.76 19.26; H118 11.35 11.93 17.93; H119 7.86 11.17 18.22; H120 8.98 11.27 19.60; H121 9.12 12.43 18.26; C122 7.97 5.13 18.49; N123 7.55 6.32 17.75; C124 6.11 6.52 17.91; H125 9.04 4.93 18.38; H126 7.76 5.28 19.56; H127 7.42 4.23 18.17; H128 5.78 7.40 17.35; H129 5.53 5.64 17.58; H130 5.88 6.70 18.97", "the path's end": "O61 13.81 9.01 15.84; Zn62 9.51 10.81 15.84; O66 7.14 9.02 17.25; O69 9.92 6.87 16.85; Zn73 13.68 8.06 17.32; O80 10.75 9.61 14.85; Ga81 8.24 6.31 15.83; Ga84 10.82 5.31 16.24; Zr94 8.75 8.17 17.94; C95 13.79 8.21 20.07; N96 13.36 7.38 18.96; C97 13.48 5.97 19.28; H98 13.16 8.01 20.95; H99 14.83 8.03 20.38; H100 13.69 9.28 19.83; H101 14.51 5.67 19.54; H102 13.12 5.34 18.47; H103 12.85 5.74 20.16; C104 9.95 7.31 20.53; N105 8.79 7.96 19.95; C106 7.79 8.34 20.93; H107 9.69 6.36 21.02; H108 10.71 7.10 19.77; H109 10.43 7.95 21.29; H110 6.94 8.83 20.43; H111 8.20 9.03 21.68; H112 7.41 7.46 21.47; C113 11.13 10.16 18.11; N114 9.71 10.20 17.75; C115 9.03 11.21 18.58; H116 11.63 9.40 17.50; H117 11.28 9.90 19.17; H118 11.63 11.13 17.93; H119 7.97 11.25 18.31; H120 9.12 10.97 19.65; H121 9.47 12.21 18.42; C122 7.59 5.03 18.25; N123 7.26 6.22 17.45; C124 5.81 6.41 17.43; H125 8.67 4.86 18.27; H126 7.25 5.18 19.28; H127 7.10 4.12 17.86; H128 5.53 7.18 16.70; H129 5.27 5.48 17.17; H130 5.45 6.74 18.41"}, "notes_on_the_results": {"doubts": ["The path's start lies 0.52 eV above the adsorbed complex. No path up to it was converged, so a higher saddle may lie there. Or a much easier way may start from that complex.", "By the path's start, O66–Zr94 and Ga81–N123 formed, and Zr94–N123 lengthened by over a fifth too. The equation doesn't show that, and the energies include it.", "In the saddle the molecule comes within 2.9 Å of its periodic image, so the values are those of a crowded layer.", "At the saddle none of the step's own bonds is clearly forming or breaking: each is either well beyond a bond's length or little changed by the unstable mode, in which N96 moves most. So it's either a very loose saddle or that of another motion on the way, such as a group's turning. Values that rest on it are this path's, and a better path may lie lower."]}, "run_times": ["search for the step's paths with the learned potential PET-MAD and D3(BJ), 2 runs (130 atoms): 7,835 to 10,259 s each on 16 vCPUs (AMD EPYC).", "first guesses at the step's saddles with the learned potential PET-MAD and D3(BJ), 2 runs (130 atoms): 418 to 644 s each on 16 vCPUs (AMD EPYC, Intel Xeon).", "searches for saddles and their ends with a learned potential, and not DFT, 6 runs (130 atoms): 19 to 313 s each on one shared H100.", "turning groups about their bonds, with no energies, 2 runs: 4 s each on 4 vCPUs (AMD EPYC).", "relaxations with a learned potential, and not DFT, 3 runs (130 atoms): 53 to 99 s each on one shared H100.", "checks of the proposed structures with the learned potential PET-MAD and D3(BJ), 3 runs (130 atoms): 19 to 1,341 s each on 8 vCPUs (AMD EPYC, Intel Xeon).", "r²SCAN+rVV10 relaxation in VASP, with the learned potential PET-MAD choosing the steps, 15 runs (93 to 130 atoms): 1,095 to 3,975 s each on 32 vCPUs (AMD EPYC, Intel Xeon).", "r²SCAN+rVV10 single point in VASP, after a rough start in RPBE, 19 runs (93 to 130 atoms): 965 to 3,410 s each on 32 vCPUs (AMD EPYC, Intel Xeon).", "r²SCAN+rVV10 relaxation of a molecule in VASP, with the learned potential PET-MAD choosing the steps, 3 runs (37 atoms): 1,637 to 2,832 s each on 8 vCPUs (AMD EPYC, Intel Xeon).", "r²SCAN+rVV10 single point of a molecule in VASP, after a rough start in RPBE (37 atoms): 301 s on 8 vCPUs (Intel Xeon).", "r²SCAN+rVV10 search for saddles and their ends in VASP, with the learned potential PET-MAD choosing the steps, 2 runs (130 atoms): 56,192 to 86,690 s each on 32 vCPUs (AMD EPYC, Intel Xeon).", "search for the lowest product with the learned potential PET-MAD and D3(BJ) (130 atoms): 855 s on 16 vCPUs (AMD EPYC).", "rev-vdW-DF2 single point in VASP, after a rough start in RPBE, 5 runs (93 to 130 atoms): 1,891 to 9,181 s each on 16 vCPUs (AMD EPYC, Intel Xeon).", "RPBE single point in VASP, after a rough start in RPBE, 5 runs (93 to 130 atoms): 1,107 to 5,029 s each on 16 vCPUs (AMD EPYC, Intel Xeon).", "HSE06-D3(BJ) single point in VASP, after a rough start in RPBE, 5 runs (93 to 130 atoms): 1,161 to 7,623 s each on 32 vCPUs (AMD EPYC).", "rev-vdW-DF2 single point of a molecule in VASP, after a rough start in RPBE (37 atoms): 6,648 s on 8 vCPUs (AMD EPYC).", "RPBE single point of a molecule in VASP, after a rough start in RPBE (37 atoms): 1,437 s on 8 vCPUs (AMD EPYC).", "HSE06-D3(BJ) single point of a molecule in VASP, after a rough start in RPBE (37 atoms): 253 s on 8 vCPUs (AMD EPYC).", "r²SCAN+rVV10 force constants by finite differences in VASP, 6 runs (93 to 130 atoms): 6,184 to 39,351 s each on 32 vCPUs (AMD EPYC, Intel Xeon).", "r²SCAN+rVV10 force constants by finite differences in VASP, 2 runs (37 atoms): 10,023 to 15,279 s each on 8 vCPUs (AMD EPYC)."]}